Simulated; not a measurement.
{"formula": "Ba4TiIrO8", "space_group": "Cmmm", "property": "electric field gradients and quadrupole couplings", "method": {"name": "r²SCAN", "program": "dft", "known_error": "These runs use the DFT code's usual PAW data, as the ground state did."}, "notes": ["The gradients are for atoms at rest. Vzz is the tensor's principal value of largest size. A coupling is the size of eQVzz/h, for the isotope's tabulated quadrupole moment Q (Stone, IAEA, INDC(NDS)-0833, 2021). A site's number counts its element's sites in the structure's order.", "Spin–orbit coupling is left out, which can move the gradients at and beside Ir. In our tests it moved some heavy elements' by next to nothing, and Bi's in Bi₂Se₃ by over half.", "The gradients are those of the magnetic state, whose order, uneven filling of the orbitals or slight distortion can give a site a gradient or an asymmetry that the structure's symmetry forbids. Where it makes a site's atoms differ, the largest is given. An NQR line leaves out the hyperfine field of that order, which would split it.", "The gradient at Ir depends on how its open d shell is filled, which spin–orbit coupling, left out here, can change. In our tests on four salts of Fe with nearly degenerate d orbitals, the splittings were mostly 1.6 to 3 times too large.", "The remaining notes are on the crystal's structure and ground state.", "The magnetic orders were compared without spin–orbit coupling, which is strong on Ir, and can change which is lowest.", "r²SCAN can choose the wrong magnetic order, or give one to a crystal that really has none."], "caution": "Some of these results are doubtful; see the notes after them.", "structure": {"cell": {"a": 5.714, "b": 13.293, "c": 5.664}, "sites": [["Ba", "4i", 0, 0.3566, 0], ["Ba", "4j", 0, 0.1442, 0.5], ["Ti", "2a", 0, 0, 0], ["Ir", "2c", 0.5, 0, 0.5], ["O", "4i", 0, 0.1489, 0], ["O", "4j", 0, 0.3478, 0.5], ["O", "8o", 0.2451, 0, 0.2493]], "relaxed_in": "r²SCAN", "starting_structure": "a calculated one, made by putting other elements into a structure from the Materials Project or the Crystallography Open Database and relaxing it with the learned potential PET-OMat"}, "values": {"sites": {"Ba1": {"Vzz_1e21_V_per_m2": -1.02, "asymmetry": 0.99, "isotope": "137Ba", "quadrupole_coupling_size_MHz": 5.84, "highest_NQR_line_MHz": 3.37}, "Ba2": {"Vzz_1e21_V_per_m2": 3.8, "asymmetry": 0.1, "isotope": "137Ba", "quadrupole_coupling_size_MHz": 21.7, "highest_NQR_line_MHz": 10.8}, "Ti": {"Vzz_1e21_V_per_m2": -4.81, "asymmetry": 0.03, "isotope": "49Ti", "quadrupole_coupling_size_MHz": 28.7, "highest_NQR_line_MHz": 6.16}, "Ir": {"Vzz_1e21_V_per_m2": -29.2, "asymmetry": 0.84, "Vzz_axis": "along c", "isotope": "191Ir", "quadrupole_coupling_size_MHz": 575, "highest_NQR_line_MHz": 320}, "O1": {"Vzz_1e21_V_per_m2": 0.35, "asymmetry": 0.56, "isotope": "17O", "quadrupole_coupling_size_MHz": 0.215, "highest_NQR_line_MHz": 0.061}, "O2": {"Vzz_1e21_V_per_m2": 7.74, "asymmetry": 0.77, "isotope": "17O", "quadrupole_coupling_size_MHz": 4.79, "highest_NQR_line_MHz": 1.32}, "O3": {"Vzz_1e21_V_per_m2": 9.34, "asymmetry": 0.09, "isotope": "17O", "quadrupole_coupling_size_MHz": 5.78, "highest_NQR_line_MHz": 1.73}}}, "ground_state": {"method": "r²SCAN", "program": "dft", "energy_above_hull_meV_per_atom": 0, "magnetic_order": "antiferromagnetic"}, "notes_on_the_results": {"notes": ["By Löwdin's projections in the DFT code, Ir's d orbitals hold 7.02 electrons, and dxy + dx²−y² − (dxz + dyz)/2 − dz² is −0.46, with z along the axis of Vzz. These counts move charge from anions to cations, so they compare only between sites with like neighbours, and to about 0.03 electron. A positive imbalance makes Vzz more positive, but uneven p orbitals, which aren't counted, often outweigh it.", "The gradient at Ir is less sure than the known error says.", "Where the asymmetry is near 1, Vzz's sign and axis say little.", "The remaining notes are on the crystal's structure and ground state.", "Without a U, the gap in r²SCAN of a compound with moments on an open d shell can be several times too narrow.", "We don't give the band gap with spin–orbit coupling, which is in doubt."]}, "run_times": {"this_property": ["r²SCAN single point with electric field gradients (28 atoms, 200 k-points, spin-polarised): 80 s on 16 vCPUs (Intel Xeon).", "r²SCAN single point (28 atoms, 200 k-points, spin-polarised): 89 s on 16 vCPUs (AMD EPYC).", "Together these used 45 vCPU-minutes."]}}